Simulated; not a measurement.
{"formula": "LiAgMgF4", "space_group": "Imma", "property": "refractive index and optical absorption", "method": {"name": "r²SCAN by independent particles, moved to HSE06's gap, without excitons, local fields, phonons or spin–orbit coupling", "program": "dft", "known_error": "In our tests on 54 crystals with direct gaps over 1.2 eV, it missed the refractive index measured below the gap by 3% on average, while Abbe numbers were about a quarter too high, and absorption near the edge was often only half the measured."}, "notes": ["The onsets rest on HSE06's gap, which is too narrow in such halides, and leave out excitons, which lower a real edge and so take back part of that error. In our tests on five, that gap lay from 1.5 eV under the measured edge of absorption to 0.3 above it.", "The remaining notes are on the crystal's structure and ground state.", "r²SCAN puts Cu's and Ag's filled d levels too high, so such a compound's gap is typically 1 to 2 eV too narrow, and can close."], "caution": "Some of these results are doubtful; see the notes after them.", "structure": {"cell": {"a": 5.695, "b": 6.268, "c": 9.798}, "sites": [["Li", "4c", 0.25, 0.25, 0.25], ["Ag", "4e", 0, 0.25, 0.6699], ["Mg", "4a", 0, 0, 0], ["F", "8h", 0, 0.0452, 0.2004], ["F", "8i", 0.2229, 0.25, 0.0019]], "relaxed_in": "r²SCAN", "starting_structure": "a calculated one from the Alexandria database"}, "values": {"refractive_index_at_long_wavelengths": 1.49, "electronic_permittivity": 2.21, "refractive_index_at_589_nm": 1.5, "refractive_index_at_589_nm_by_polarisation": {"along a": 1.51, "along b": 1.49, "along c": 1.5}, "birefringence_at_long_wavelengths": 0.021, "birefringence_at_589_nm": 0.023, "abbe_number": 59, "onset_of_direct_absorption_at_1_per_μm_eV": 4.94, "onset_above_band_gap_eV": 0.69, "onset_of_direct_absorption_at_10_per_μm_eV": 7.58, "direct_absorption_at_589_nm_per_μm": 0, "efficiency_of_an_ideal_solar_cell_0.5_μm_thick_by_direct_absorption_percent": 0.0}, "ground_state": {"method": "r²SCAN", "program": "dft", "energy_above_hull_meV_per_atom": 82, "magnetic_order": "none"}, "notes_on_the_results": {"notes": ["Every transition is moved up by 1.47 eV, which makes the least direct gap 4.26 eV, as in HSE06. That is also its band gap.", "The transition across r²SCAN's least direct gap, at Γ, is forbidden or nearly so: its Kane energy 2|p|²/m is under 0.01 eV. No transition at that point up to 3.0 eV higher has a mean Kane energy of 1 eV.", "Direct absorption that is under 1 per μm, but can still matter in a thick piece, begins at the least direct gap of 4.26 eV.", "Some polarisation reaches 1 per μm at 4.51 eV, and at 5.06 eV all of them do, a spread of 0.55 eV. By axis, it is first reached at 5.03 eV along a, 4.51 eV along b and 5.06 eV along c.", "Up to 11 eV, the mean ε₂, smoothed by 0.1 eV, has a peak of 1.5 at 9.4 eV.", "Spin–orbit coupling, which is left out, narrows the band gap by 0.10 eV, and may move the onsets by as much."]}, "run_times": {"this_property": ["HSE06 single point (14 atoms, 4×4×4 k-mesh): 16 s on 16 vCPUs (Intel Xeon).", "r²SCAN single point with independent-particle optics (14 atoms, 5×5×5 k-mesh, 100 bands, k·p interpolation between the k-points): 60 s on 4 vCPUs (Intel Xeon).", "r²SCAN single point with independent-particle optics (14 atoms, 5×5×5 k-mesh, 1 k-point for the optics, 22 empty bands): 15 s on 4 vCPUs (Intel Xeon).", "Together these used 9.3 vCPU-minutes."]}}